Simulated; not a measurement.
{"title": "A matched pair for the selective deposition of HfO₂: Hf(OtBu)₄, with no inhibitor, on oxidised W and on HfO₂", "precursor": "Hf(OtBu)₄ [tetrakis(tert-butoxo)hafnium]", "series": ["Selective deposition: Hf(OtBu)₄ [tetrakis(tert-butoxo)hafnium], with no inhibitor, on two surfaces. The first is each member in turn, and the second is amorphous HfO₂ with 6.7 OH per nm²"], "method": "Plane-wave PAW DFT, on periodic slabs. Learned potentials quenched any glass and proposed the poses and paths, and r²SCAN+rVV10 refined the lowest, so it gives the structures, bond lengths and charges. The other functionals' energies are single points on those structures, with hybrids only where the slab has a gap. A lower pose or path may exist, and only a few sorts of first reaction were searched.", "known_errors": "Such calculations failed our test of whether they predict a measured selectivity. A kinetic rule, which we fixed beforehand, turned their energies into a call of growth on one surface, on the other, or with no selectivity. It was right for 22 of 50 published cases (44%), where always saying “no selectivity” is right for 25. Of the 25 selective cases it got 6 and had 3 backwards, and it called 9 of the other 25 selective. Where all the functionals agreed it was right for 19 of 38. On 24 further cases it got 11, as does that same guess. This tests the slabs, the energies and that rule together, and says nothing of any one energy's accuracy. The simpler comparisons of rates that are given here weren't tested themselves, and neither they nor the methods' agreement should be read as a forecast of whether or where a film grows. Each surface is one small, ideal patch, which is taken to stay as it is. A rate is that of the most reactive site that was found, however scarce, so a face with few such sites can seem as reactive as one with many. Steps, grain boundaries, dirt, later reactions, the precursor's decomposition in the gas and the growth of nuclei are left out, so a ratio of first steps' rates isn't a film's selectivity. This method's transition states missed our check against measurements: r²SCAN+rVV10 put 18 of 19, mostly of small molecules on silicon and metals, lower against the gas than experiments do, and was off by 0.38 eV on average (76% of their mean size, or 3.7 decades in a rate at 250 °C), and rev-vdW-DF2 by 0.30 eV (59%). A second check judged r²SCAN+rVV10's mean errors by pass marks that we fixed beforehand. Its measurements are mostly of small molecules, and its desorptions mostly of weakly bound ones, near 200 K. The 55 free-energy barriers to desorption from metals were 22% off, mostly too high, which passes, but is no better than guessing one value for all (rev-vdW-DF2 was 30% off, mostly too low, and misses). Without Au and Ag r²SCAN+rVV10's error is 32%, which would miss. The 31 on bare oxides and graphite were 18% off, which passes (rev-vdW-DF2 was 29% off, and misses). The 20 prefactors of desorption were 1.5 decades off, mostly too high, which only just passes, but is no better than guessing one value for all. The 16 free-energy barriers to a first reaction on metals were 26% off, mostly too low, which misses (rev-vdW-DF2 was 26% off, mostly too low, and misses). The 14 free-energy barriers to a layer's decomposition on metals were 51% off, mostly too high, which misses, and is no better than guessing one value for all (rev-vdW-DF2 was 50% off, and misses). The worst was four times too high, in a perfect layer that left its fragments no free site, and 3 more layers gave no value. The 10 chances that a precursor reacts at a collision were 4.2 decades off, too high in 8, which misses, and is no better than guessing one value for all (rev-vdW-DF2 was 4.0 decades off, too high in 8, and misses). About half of those references are our estimates from the dose that saturates a face, whereas the calculation is for its best site. The 12 chances that H₂ or CH₄ reacts at a collision with a metal were 1.6 decades off, too high in 12, which passes (rev-vdW-DF2 was 1.0 decades off, too high in 10, and passes). The 43 full layers' densities were 27% off, which misses. On metals the outcome was right for 42 of 43 molecules that react on heating, and 18 of 27 that leave whole, which misses. Another 5 of its slowest cases hadn't ended. No rate was checked for a precursor of Mo, Ru or Hf, on a native oxide, or for any precursor on a layer.", "definitions": "Energies are electronic ones, in eV, with no zero-point term. A binding energy, a top and a reaction energy count from the surface and the molecule apart, and are negative where they lie lower. A reaction's top is its highest saddle, or what stands in for one, and its products may lie higher still. Its barrier is that top above the whole molecule's bound state, as it's given. No barrier was searched between that state and the gas or a path's start, so the desorption barrier is taken as the binding's size. A reaction's values are those of the site where its path was followed, and its product may lie lower at another. A table of the fastest reaction's rates takes each method's own fastest at each temperature. A star marks what is bound to the surface, and ·H a molecule or ligand that has taken up a hydrogen.", "rates": {"about": "Rates are by transition-state theory, from each named method's energies on r²SCAN+rVV10's structures, with a value for each temperature. The spread is the range of the methods' logarithms. rev-vdW-DF2 and optB88-vdW are close kin, so their agreement shows little. Gases are ideal, with their translation, rigid rotation, symmetry number and spin. Calculated vibrations are r²SCAN+rVV10's harmonic ones, of the whole molecule and of the surface's light atoms that it engages. A small imaginary one counts as real, and any under 50 cm⁻¹ is raised to that. Estimated vibrations come from a rule of ours, which turns a gas's rigid motions into soft vibrations and is fitted to calculated ones, so their prefactors are only typical ones. On 919 calculated states, most of them outside that fit, it misses the free energy's thermal part by 12% on average (about 13-fold in a rate at 280 °C), and by far more with bulky ligands, so it's shifted to match a like calculated state where there is one. Every site is taken to cover 0.2 nm², to match the calculated one, to ignore its neighbours and to trap each molecule that strikes it while it's empty. Desorption follows from that by detailed balance. “At once” marks a constant over kT/h, about 10¹³ s⁻¹, where this theory fails and no spread is given. A reaction's rate is how fast an unreacted site is converted for good, if that were its only reaction. A product can fall back until its by-product leaves, or until a further step uses it up, which is assumed to take a second. Only the time that a site spends unreacted is counted, so a rate can exceed that step's. A reaction with no barrier, whose product lies below the bound molecule, is taken straight from the gas, with no wait as that molecule, so its rate is an upper limit. The rate includes the wait for a molecule, so it can't exceed the collisions, and methods that all reach that limit may still differ on the barrier. Tunnelling, other conformers and a weakly bound molecule's free gliding are left out, so the spread isn't the whole error. These are single steps on an ideal face, and not rates of growth.", "celsius": [150, 250, 350], "pressures_Pa": {"precursor": 10}}, "surfaces": {"oxidised W": {"is": "amorphous WO₃ with 4.1 OH per nm² (a model of tungsten's native oxide)", "note": "This is one patch of 1.5 nm² of one glass, whose sites differ from each other and from other patches'. All of its W is W(VI), where a real native oxide has lower oxides and the metal beneath it, which can take or give electrons.", "slab's_band_edges_from_the_vacuum_eV": {"r²SCAN+rVV10": {"highest_filled": -8.19, "lowest_empty": -5.36}, "HSE06-D3(BJ)": {"highest_filled": -8.97, "lowest_empty": -5.14}}}, "HfO₂": {"is": "amorphous HfO₂ with 6.7 OH per nm²", "note": "This is one patch of 1.2 nm² of one glass, whose sites differ from each other and from other patches'.", "slab's_band_edges_from_the_vacuum_eV": {"r²SCAN+rVV10": {"highest_filled": -5.68, "lowest_empty": -1.39}, "HSE06-D3(BJ)": {"highest_filled": -6.37, "lowest_empty": -1.07}}}}, "precursor_on_the_clean_surfaces": {"oxidised W": {"cell": "1.46 nm², 105 atoms before the gas, 1×1 k-points and 540 eV", "doubts": ["Some of these results are doubtful; see the notes after them."], "whole_molecule": {"held_by": "1 hydrogen bond between its O and the face's H", "shortest_distances_Å": {"its O to the face's H": 1.6}, "its_most_stretched_bond": "Hf–O, by 5%", "bader_charge_of_the_bound_molecule_e": 0.11, "binding_energy_eV": {"r²SCAN+rVV10": -1.46, "rev-vdW-DF2": -1.21, "optB88-vdW": -1.77, "HSE06-D3(BJ)": -1.39, "ωB97M-V": -1.54, "spread": "0.56 eV (38%)"}, "vibrations": "calculated", "desorption": {"log10_prefactor_per_second_at_250_C": 20.9, "log10_rate_constant_per_second": {"r²SCAN+rVV10": [4.5, 7.7, 9.8], "rev-vdW-DF2": [7.5, 10.1, 11.8], "optB88-vdW": [0.9, 4.7, 7.3], "HSE06-D3(BJ)": [5.3, 8.3, 10.3], "ωB97M-V": [3.6, 6.9, 9.2], "spread": [6.6, 5.4, 4.5]}}}, "fastest_reaction_by_r²SCAN+rVV10_at_250_C": {"equation": "O–H* + Hf(OtBu)₄ → O–Hf(OtBu)₃* + tBuOH", "doubts": ["Some of these results are doubtful; see the notes after them."], "sort": "exchange of its OtBu with the face's O–H", "reaction_energy_with_the_by_product_in_the_gas_eV": {"r²SCAN+rVV10": -0.81, "rev-vdW-DF2": -0.56, "optB88-vdW": -0.91, "HSE06-D3(BJ)": -0.92, "ωB97M-V": -0.92, "spread": "0.36 eV (44%)"}, "the_same_with_the_product_settled_to_a_lower_form_which_the_rates_do_not_use_eV": {"r²SCAN+rVV10": -1.7, "rev-vdW-DF2": -1.43, "optB88-vdW": -1.78, "HSE06-D3(BJ)": -1.79, "ωB97M-V": -1.69, "spread": "0.36 eV (21%)"}, "desorption_barrier_of_the_by_product_eV": {"r²SCAN+rVV10": 1.29, "rev-vdW-DF2": 1.19, "optB88-vdW": 1.4, "HSE06-D3(BJ)": 1.11, "ωB97M-V": 1.26, "spread": "0.29 eV (22%)"}, "vibrations": "calculated", "notes_on_the_results": {"doubts": ["No barrier was found on the path to its product, so its rate is an upper limit."]}}, "log10_rate_of_the_fastest_reaction_per_site_per_second": {"r²SCAN+rVV10": [4.1, 4.0, 4.0], "rev-vdW-DF2": [4.1, 4.0, 4.0], "optB88-vdW": [4.1, 4.0, 4.0], "HSE06-D3(BJ)": [4.1, 4.0, 4.0], "ωB97M-V": [4.1, 4.0, 4.0], "spread": [0.0, 0.0, 0.0]}, "other_reactions": [{"equation": "Hf(OtBu)₄ → Hf(OtBu)₃* + OtBu*", "doubts": ["Some of these results are doubtful; see the notes after them."], "r²SCAN+rVV10": {"top_eV": -1.4, "reaction_energy_eV": -1.61}, "notes_on_the_results": {"doubts": ["At 250 °C its product mostly falls back.", "One of its bonds parts where no saddle was located, so its saddle is that of another stage."]}}], "notes_on_the_results": {"doubts": ["D3's coefficients for W switch near these structures, by a step of about 0.13 eV for each such atom, so HSE06-D3(BJ)'s values are less sure."]}}, "HfO₂": {"cell": "2.39 nm², 210 atoms before the gas, 1×1 k-points and 540 eV", "whole_molecule": {"held_by": "2 bonds between its Hf and the face's O, 1 bond between its O and the face's Hf and 3 hydrogen bonds between its O and the face's H", "shortest_distances_Å": {"its Hf to the face's O": 2.16, "its O to the face's Hf": 2.27, "its O to the face's H": 1.61}, "its_most_stretched_bond": "Hf–O, by 17%", "bader_charge_of_the_bound_molecule_e": 0.02, "binding_energy_eV": {"r²SCAN+rVV10": -2.5, "rev-vdW-DF2": -1.85, "optB88-vdW": -2.44, "HSE06-D3(BJ)": -2.52, "ωB97M-V": -2.71, "spread": "0.86 eV (34%)"}, "vibrations": "calculated", "desorption": {"log10_prefactor_per_second_at_250_C": 25.4, "log10_rate_constant_per_second": {"r²SCAN+rVV10": [-3.1, 2.4, 6.1], "rev-vdW-DF2": [4.8, 8.7, 11.4], "optB88-vdW": [-2.4, 3.0, 6.5], "HSE06-D3(BJ)": [-3.2, 2.3, 6.0], "ωB97M-V": [-5.5, 0.4, 4.4], "spread": [10.3, 8.3, 7.0]}}}, "fastest_reaction_by_r²SCAN+rVV10_at_250_C": {"equation": "O–H* + Hf(OtBu)₄ → O–Hf(OtBu)₃* + tBuOH", "sort": "exchange of its OtBu with the face's O–H", "lengths_at_its_top_Å": {"O–H, parting": 1.21, "H–O, forming": 1.22, "Hf–O, forming": 2.18}, "barrier_eV": {"r²SCAN+rVV10": 0.43, "rev-vdW-DF2": 0.34, "optB88-vdW": 0.39, "HSE06-D3(BJ)": 0.38, "ωB97M-V": 0.58, "spread": "0.24 eV (56%)"}, "top_eV": {"r²SCAN+rVV10": -2.08, "rev-vdW-DF2": -1.5, "optB88-vdW": -2.05, "HSE06-D3(BJ)": -2.13, "ωB97M-V": -2.12, "spread": "0.63 eV (30%)"}, "reaction_energy_with_the_by_product_in_the_gas_eV": {"r²SCAN+rVV10": -1.41, "rev-vdW-DF2": -1.07, "optB88-vdW": -1.36, "HSE06-D3(BJ)": -1.52, "ωB97M-V": -1.38, "spread": "0.45 eV (32%)"}, "desorption_barrier_of_the_by_product_eV": {"r²SCAN+rVV10": 0.82, "rev-vdW-DF2": 0.6, "optB88-vdW": 0.87, "HSE06-D3(BJ)": 0.81, "ωB97M-V": 0.93, "spread": "0.33 eV (40%)"}, "vibrations": "calculated", "log10_prefactor_per_second_at_250_C": 13.3, "notes_on_the_results": {"doubts": ["A neighbouring proton served, and at the path's end its group hasn't got the reacting group's own in return."]}}, "log10_rate_of_the_fastest_reaction_per_site_per_second": {"r²SCAN+rVV10": [4.1, 4.0, 4.0], "rev-vdW-DF2": [4.1, 4.0, 3.7], "optB88-vdW": [4.1, 4.0, 4.0], "HSE06-D3(BJ)": [4.1, 4.0, 4.0], "ωB97M-V": [4.1, 4.0, 4.0], "spread": [0.0, 0.0, 0.3]}, "other_reactions": [{"equation": "Hf(OtBu)₄ → Hf(OtBu)₃* + OtBu*", "doubts": ["Its top is the highest structure on the lowest way through all that DFT's search calculated, and may be no true saddle.", "Some of these results are doubtful; see the notes after them."], "r²SCAN+rVV10": {"top_eV": -1.57, "reaction_energy_eV": -1.97}, "notes_on_the_results": {"doubts": ["At 250 °C its product mostly falls back.", "Its reaction energy is that of a lower form of the product, to which no way was calculated."]}}]}}, "comparison": {"about": "These are calculated steps on ideal slabs, and no forecast of whether or where a film grows, even where the methods agree. A rule that we built on such steps called 22 of 50 published cases of selective deposition rightly (44%), where always saying “no selectivity” gets 25. What follows comes from the same states as the rates above. The precursor's uptake is how often an empty site gains it for at least a second. Where the bound molecule stays that long, every collision is assumed to count, less any that a calculated saddle before that state turns back. Otherwise it's the collisions times the chance of its likeliest reaction that leaves its central atom there. It has a range where a product can fall back or carry that atom off, or where the whole molecule, if it ignored its neighbours, would fill most sites but leaves within a second, as the further step that uses that state up takes a second or no time. Where r²SCAN+rVV10 has a by-product leave within that second, its calculated exit is the further step, and gives no range.", "log10_of_the_precursor's_uptake_on_oxidised W_over_that_on_HfO₂": {"r²SCAN+rVV10": [0.0, 0.0, 0.0], "rev-vdW-DF2": [0.0, 0.0, 0.2], "optB88-vdW": [0.0, 0.0, 0.0], "HSE06-D3(BJ)": [0.0, 0.0, 0.0], "ωB97M-V": [0.0, 0.0, 0.0], "spread": [0.0, 0.0, 0.2]}, "at_250_C": "By r²SCAN+rVV10, on oxidised W the precursor is taken up by reacting (O–H* + Hf(OtBu)₄ → O–Hf(OtBu)₃* + tBuOH), at about 10^4 s⁻¹. On oxidised W DFT didn't search for a barrier on the way to that path's start, so the rate may be too high. On HfO₂ the precursor is taken up by reacting (O–H* + Hf(OtBu)₄ → O–Hf(OtBu)₃* + tBuOH), at about 10^4 s⁻¹. Its calculated uptake is within tenfold on the two by all 5 methods. It's over 1 s⁻¹ on both by all 5 methods."}, "run_times": {"about": "Measured hours of all the calculations that this pair draws on, most of which other records share. A card is a GPU.", "programs": ["dft", "dft", "PET-MAD-S 1.6.0", "dft-python", "simple-dftd3 1.7"], "r²SCAN+rVV10": {"core_hours": 1213.85}, "rev-vdW-DF2": {"core_hours": 24.73}, "optB88-vdW": {"core_hours": 22.61}, "HSE06-D3(BJ)": {"core_hours": 2.76, "card_hours": 0.22}, "ωB97M-V": {"core_hours": 14.58, "card_hours": 0.73}, "searches, and other runs": {"core_hours": 447.04, "card_hours": 0.19}}}